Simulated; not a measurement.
{"formula": "Mn23C6", "space_group": "Fm-3m", "property": "Raman spectrum", "method": {"name": "harmonic modes at Γ, from force constants by displacements in r²SCAN", "program": "The DFT code, with our own scripts for the modes and their symmetries", "known_error": "In our tests on 8 metals, half of 23 measured Raman lines were met within 2.1%, but three were 13 to 15% off."}, "notes": ["Only a few kinds of bond are examined in naming a mode's motion, so it may also stretch others.", "The lines' areas aren't calculated.", "The magnetic order has less symmetry than the atoms, and the modes are averaged over its domains, so any splitting that it causes is left out.", "Scattering by magnons is left out.", "The k-points can move a metal's low modes far: in our tests a denser mesh raised one by half in one metal, and made a large imaginary one real in another.", "The remaining notes are on the crystal's structure and ground state.", "A non-collinear magnetic order, of which none was calculated, may be lower.", "r²SCAN can give a metal moments that are too large, or that the real one lacks, and can choose the wrong order.", "r²SCAN's large moments on Mn made several metals' volumes over 5% too large in our tests."], "caution": "Some of these results are doubtful; see the notes after them.", "structure": {"cell": {"a": 10.651}, "sites": [["Mn", "4a", 0, 0, 0], ["Mn", "8c", 0.25, 0.25, 0.25], ["Mn", "32f", 0.384, 0.384, 0.384], ["Mn", "48h", 0, 0.1687, 0.1687], ["C", "24e", 0.2832, 0, 0]], "relaxed_in": "r²SCAN", "starting_structure": "a measured one from the Crystallography Open Database"}, "values": {"lines_allowed_by_symmetry": 13, "strongest_line_cm-1": null, "strongest_line_percent_of_area": null, "strongest_line_efficiency_1e-9_per_cm_per_sr": null, "total_efficiency_1e-9_per_cm_per_sr": null, "lines": [{"frequency_cm-1": 153, "symmetry": "T2g", "kinetic_energy_and_motion": "Mn 99%"}, {"frequency_cm-1": 202, "symmetry": "Eg", "kinetic_energy_and_motion": "Mn 91%"}, {"frequency_cm-1": 205, "symmetry": "T2g", "kinetic_energy_and_motion": "Mn 100%"}, {"frequency_cm-1": 225, "symmetry": "T2g", "kinetic_energy_and_motion": "Mn 99%"}, {"frequency_cm-1": 283, "symmetry": "A1g", "kinetic_energy_and_motion": "Mn 99%"}, {"frequency_cm-1": 285, "symmetry": "T2g", "kinetic_energy_and_motion": "Mn 93%"}, {"frequency_cm-1": 288, "symmetry": "Eg", "kinetic_energy_and_motion": "Mn 93%"}, {"frequency_cm-1": 294, "symmetry": "T2g", "kinetic_energy_and_motion": "Mn 100%"}, {"frequency_cm-1": 309, "symmetry": "Eg", "kinetic_energy_and_motion": "Mn 95%"}, {"frequency_cm-1": 317, "symmetry": "A1g", "kinetic_energy_and_motion": "Mn 99%"}, {"frequency_cm-1": 445, "symmetry": "A1g", "kinetic_energy_and_motion": "C 98%; stretches Mn–C"}, {"frequency_cm-1": 450, "symmetry": "Eg", "kinetic_energy_and_motion": "C 79%, Mn 21%; stretches Mn–C"}, {"frequency_cm-1": 477, "symmetry": "T2g", "kinetic_energy_and_motion": "C 91%; stretches Mn–C"}], "optical_modes_by_where_symmetry_allows_them": {"Raman": "3A1g + 4Eg + 6T2g", "infrared": "8T1u", "neither Raman nor infrared": "A2g + 2A2u + 2Eu + 4T1g + 4T2u"}}, "ground_state": {"method": "r²SCAN", "program": "dft", "energy_above_hull_meV_per_atom": 94, "magnetic_order": "ferrimagnetic", "kind_of_order_is_decided_in_this_method": false}, "notes_on_the_results": {"notes": ["In r²SCAN the crystal has no gap, so any laser would be in resonance.", "A separate calculation of its harmonic spectrum, by frozen waves, found no imaginary mode at its own wavevectors.", "The remaining notes are on the crystal's structure and ground state.", "The magnetic order is undecided, since the lowest states are too close to rank with confidence.", "In its magnetic order, a distortion strains the crystal by up to 0.4% and shifts atoms by up to 0.10 Å, which is averaged out in the structure that is given."]}, "run_times": {"this_property": ["r²SCAN finite-difference Γ-point phonons with their ground state (29 atoms, 7×7×7 k-mesh, spin-polarised): 4.9 h on 16 vCPUs (AMD EPYC)."]}}